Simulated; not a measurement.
{"formula": "NpO2(IO3)2", "space_group": "P2_1/c", "property": "relaxed structure and formation energy", "method": {"name": "r²SCAN+rVV10", "program": "dft", "known_error": "On compounds of Pa to Cm in our tests, with or without rVV10, it missed over 50 measured formation enthalpies by 0.07 to 0.08 eV per atom and 147 volumes by 2.2% on average."}, "notes": ["The values with spin–orbit coupling rest on a further run, with no atom moved and the spins started along c. All the others leave it out. With Pa to Cm we haven't tested the coupling's effect on the formation energy against measurement, and it can differ much between functionals and between programs.", "The hull is built from a list of measured and predicted phases of these elements, in the same method. Most of those were relaxed by a learned potential and then loosely by DFT, which in a few left the potential's cell as it was.", "In our tests the cohesive energies of Th to Cm missed by up to 1 eV per atom.", "A label such as O1 counts that element's sites, in the structure's order.", "The formation energy is relative to α-Np, solid I₂ and O₂ molecules.", "Our list of phases has no other structure of this formula, so none was compared.", "A partly filled 5f shell has several states in r²SCAN, and a calculation can end in one that is up to 0.1 eV per atom above the lowest, with another gap and another ranking of the magnetic orders.", "The moments on neptunium are the spins alone, without the orbital moment, which opposes the spin and is usually as large or larger. The real moments on neptunium, and their order, may be quite different, or they may vanish.", "Neptunium has no stable isotope, so this crystal is radioactive.", "Its two gaps alone don't show whether spin–orbit coupling has inverted the bands.", "With spin–orbit coupling a gap in r²SCAN+rVV10 is usually too narrow, unless the bands are inverted, so it needn't be nearer the real one than the gap without.", "r²SCAN+rVV10 can choose the wrong magnetic order, or give one to a crystal that really has none."], "caution": "Some of these results are doubtful; see the notes after them.", "structure": {"cell": {"a": 4.183, "b": 16.757, "c": 5.51, "beta": 118.15}, "sites": [["Np", "2a", 0, 0, 0], ["I", "4e", 0.3971, 0.1632, 0.7288], ["O", "4e", 0.1629, 0.6321, 0.7388], ["O", "4e", 0.185, 0.052, 0.3153], ["O", "4e", 0.422, 0.0651, 0.8972], ["O", "4e", 0.4336, 0.7225, 0.4631]], "relaxed_in": "r²SCAN+rVV10", "before_relaxation": {"source": "a guess, made by putting other elements into another crystal's structure, and relaxing or resizing it with learned potentials", "space_group": "P2_1/c", "cell": {"a": 4.248, "b": 16.611, "c": 5.862, "beta": 116}, "sites": [["Np", "2a", 0, 0, 0], ["I", "4e", 0.406, 0.1611, 0.7308], ["O", "4e", 0.1628, 0.6306, 0.7404], ["O", "4e", 0.1774, 0.0522, 0.2937], ["O", "4e", 0.4225, 0.0636, 0.8903], ["O", "4e", 0.4568, 0.7263, 0.5002]]}}, "values": {"formation_energy_eV_per_atom": -1.304, "energy_above_hull_meV_per_atom": 0, "cohesive_energy_eV_per_atom": 4.09, "band_gap_eV": 0.97, "gap_is_direct": false, "least_direct_gap_eV": 0.98, "density_g_per_cm3": 6.03, "volume_Å3_per_atom": 15.48, "magnetic_order": "ferromagnetic", "kind_of_order_is_decided_in_this_method": false, "net_moment_μB_per_formula_unit": 1.0, "formation_energy_with_spin_orbit_eV_per_atom": -1.302, "band_gap_with_spin_orbit_eV": 0.7, "dimensions_of_bonding": 3, "is_polar": false, "nearest_neighbours_Å": {"Np–O": 1.76, "I–O": 1.8}, "neighbours": {"Np": "8 O (2 at 1.76 and 6 at 2.36 to 2.50 Å, the nearest two 180° apart) [distorted NpO₈ hexagonal bipyramid]", "I": "5 O (3 at 1.80 to 1.87 and 2 at 2.45 to 2.49 Å) [IO₃ trigonal pyramid]", "O1": "2 I at 1.84 and 2.49 Å and 1 Np at 2.50 Å", "O2": "1 Np at 1.76 Å", "O3": "1 I at 1.87 Å and 2 Np at 2.36 and 2.46 Å", "O4": "2 I at 1.80 and 2.45 Å (141° apart)"}, "lowest_mixture_of_other_formulas": [{"formula": "Np(IO3)4", "space_group": "P4_2/n", "share_of_atoms": 0.515, "formation_energy_eV_per_atom": -0.933, "structure_is_from": "the Materials Project"}, {"formula": "NpO2(IO3)", "space_group": "Pna2_1", "share_of_atoms": 0.424, "formation_energy_eV_per_atom": -1.834, "structure_is_from": "the Materials Project"}, {"formula": "O2", "space_group": "C2/m", "share_of_atoms": 0.061, "formation_energy_eV_per_atom": -0.068, "structure_is_from": "the Materials Project"}], "energy_above_that_mixture_meV_per_atom": -42}, "notes_on_the_results": {"notes": ["DFT reaches this structure both by itself and after a learned potential has taken the relaxation's first steps. No distortion of lower symmetry was looked for, except any that an order of spins or orbitals brings, so the crystal may be unstable against one.", "Another state ties with parallel spins, which are shown by convention.", "The lowest orders that were compared lie within 1 meV per magnetic atom of each other, so in this method the crystal would order only below about 10 K, if at all, unless other pairs of spins couple more strongly.", "Through its 8 O, Np shares edges with 2 Np and 4 I. Through its 5 O, I shares edges with 2 Np, and corners with 4 I (I–O–I 141 to 150°).", "The magnetic order is undecided, since the lowest states are too close to rank with confidence.", "The gap depends on the order: in r²SCAN+rVV10 and on the same k-points, another state, with opposed spins and no net moment, has a gap that is 0.06 eV wider.", "The band gap is indirect, from a point near k = (0.23, 0, 0.01) to a point near k = (0.48, 0, −0.22). Both edges of the gap belong to the majority spin. The least direct gap within one spin lies at a point near k = (0.45, 0, −0.2). r²SCAN puts the filled 5f levels of neptunium too high and the empty ones too low, so the real gap may be much wider than r²SCAN's, as it was by 1.5 to 2 eV in our tests of three dioxides. Here k is in the reciprocal axes of the conventional cell."]}, "run_times": {"relaxation_and_ground_state": ["The learned potential PET-OMat, first guess at the structure, which DFT may not use (22 atoms): 12 s on 4 vCPUs (AMD EPYC).", "r²SCAN+rVV10 single point, 40 runs (spin-polarised): from 23 s (22 atoms, 40 k-points, light settings) to 7.5 min (44 atoms, 72 k-points) on 16 vCPUs, summing to 2.0 h.", "r²SCAN+rVV10 single point (22 atoms, 40 k-points, light settings): 51 s on 4 vCPUs (Intel Xeon).", "r²SCAN+rVV10 relaxation, 6 runs (spin-polarised): from 86 s (22 atoms, 24 k-points, 2 steps) to 50 min (44 atoms, 24 k-points, 19 steps) on 16 vCPUs (Intel Xeon), summing to 84 min.", "r²SCAN+rVV10 single point with band energies, 3 runs (22 atoms, spin-polarised): from 77 s (40 k-points, bands at 23 k-points) to 3.1 min (144 k-points, bands at 126 k-points) on 16 vCPUs, summing to 5.8 min.", "r²SCAN+rVV10+SOC single point with band energies, 2 runs (22 atoms, 40 k-points): 10 min (bands at 23 k-points) and 39 min (with a search for the band edges over many further k-points) on 16 vCPUs (Intel Xeon).", "Together these used 69 vCPU-hours."]}}